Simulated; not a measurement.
{"formula": "SnVO4", "space_group": "Cmmm", "property": "surface energy and band edges", "of": {"face": "(0 1 0)", "termination": "O, with SnVO2 at 1.22 Å beneath it as cut"}, "method": {"name": "r²SCAN+U (U = 1 eV on V) on a slab, with HSE06 for the band edges that are marked so", "program": "dft", "known_error": "Magnets with a gap are untested, and on ten faces of other crystals ionisation energies were on average 0.8 eV too low in r²SCAN and 0.4 eV off in HSE06, and up to 1.7 and 1.1 too low. No slab in those tests had a U."}, "notes": ["The slab was started in the crystal's magnetic order, and no other was tried at the face.", "The band edges are the crystal's own, and leave out the face's states in the gap.", "The moments are sizes, for each element's outermost atoms, however deep those lie. Each is within a sphere whose radius is about 0.4 of its atom's shortest bond, so a change in that bond at the face changes the value by that alone.", "The cut breaks 9.9 Sn–O (2.05 Å) bonds per nm², for the two new faces together.", "The slab is bare and stoichiometric. A learned potential (PET-OMat) chose its cut and starting positions, from which r²SCAN+U relaxed it, with its middle held. A reconstruction may have been missed.", "The values leave out spin–orbit coupling.", "The remaining notes are on the crystal's structure and ground state.", "r²SCAN+U can choose the wrong magnetic order, or give one to a crystal that really has none.", "A U can give moments to a compound with one d electron that really has none, as it does the metal SrVO₃, and VO₂, whose ions really pair."], "caution": "Some of these results are doubtful; see the notes after them.", "values": {"surface_energy_J_per_m2": 0.97, "ionisation_energy_eV": 6.33, "electron_affinity_eV": 5.17, "ionisation_energy_hse06_eV": 7.47, "electron_affinity_hse06_eV": 4.74, "gap_at_face_eV": 0.66, "filled_surface_states_above_valence_top_eV": 0.36, "empty_surface_states_below_conduction_bottom_eV": 0.14, "tensile_surface_stress_averaged_over_directions_N_per_m": 0.9, "outer_atoms_move_out_from_slab_middle_A": {"O": 0.01}, "moment_within_spheres_of_topmost_atoms_μB": {"V": 0.77}, "their_moment_within_spheres_in_the_crystal_μB": {"V": 0.83}}, "structure": {"cell": {"a": 6.476, "b": 6.521, "c": 3.107}, "sites": [["Sn", "2a", 0, 0, 0], ["V", "2c", 0.5, 0, 0.5], ["O", "4h", 0.208, 0, 0.5], ["O", "4i", 0, 0.3138, 0]], "relaxed_in": "r²SCAN+U (U = 1 eV on V)", "starting_structure": "a calculated one from the Materials Project", "slab": {"atoms": 36, "thickness_A": 19.6, "surface_cell": {"a": 3.11, "b": 6.48, "gamma": 90.0}}}, "ground_state": {"method": "r²SCAN+U", "program": "dft", "energy_above_hull_meV_per_atom": 27, "magnetic_order": "ferromagnetic"}, "notes_on_the_results": {"notes": ["In HSE06 the crystal and the slab may have their open shells in different states, so its band edges are less sure.", "The surface stress isn't converged with thickness: a thinner slab gives 1.5 N/m.", "In the slab's middle, the orbitals that have a U started from the crystal's own filling. Near its faces they went on from a thinner slab's, which had started from that too. The free atoms were slightly shaken. Some or all of the outer V ions ended in another filling than the crystal's. The outer ions' other fillings weren't searched, and one may lie lower."]}, "run_times": {"this_property": ["The learned potential PET-OMat, first guess at the structure, which DFT may not use (6 atoms): 12 s on 4 vCPUs (Intel Xeon).", "The learned potential PET-OMat, screening and relaxations of candidate slabs, 3 runs (at most 96 atoms): from 37 s (1 face) to 4.1 min (13 faces) on 16 vCPUs, summing to 5.7 min.", "r²SCAN+U relaxation in a fixed cell, 10 runs (spin-polarised): from 11 s (6 atoms, 210 k-points, 6 steps) to 1.8 min (36 atoms, 32 k-points, cell with vacuum, 7 steps) on 16 vCPUs (AMD EPYC), summing to 7.6 min.", "r²SCAN+U single point, 6 runs (spin-polarised): from 8 s (6 atoms, 224 k-points) to 26 s (18 atoms, 12 k-points, cell with vacuum) on 4 vCPUs (AMD EPYC), summing to 84 s.", "r²SCAN+U single point, 8 runs (spin-polarised, cell with vacuum): from 18 s (24 atoms, 18 k-points) to 70 s (36 atoms, 50 k-points) on 16 vCPUs (AMD EPYC), summing to 4.9 min.", "r²SCAN+U single point with band energies, 3 runs (spin-polarised, cell with vacuum): from 73 s (36 atoms, 28 k-points, bands at 38 k-points) to 1.9 min (36 atoms, 50 k-points, bands at 38 k-points) on 16 vCPUs (AMD EPYC), summing to 4.3 min.", "r²SCAN+U single point with band energies (6 atoms, 128 k-points, bands at 1 k-point, spin-polarised): 8 s on 4 vCPUs (AMD EPYC).", "HSE06 single point with band energies (6 atoms, 128 k-points, bands at 3 k-points, spin-polarised): 15 s on 16 vCPUs (AMD EPYC).", "HSE06 single point, 3 runs (spin-polarised, cell with vacuum): from 3.4 min (18 atoms, 12 k-points) to 23 min (24 atoms, 18 k-points) on 16 vCPUs (AMD EPYC), summing to 32 min.", "Together these used 15 vCPU-hours.", "These runs were for 3 cuts of its faces together."]}}